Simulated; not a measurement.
{"formula": "Li4SrP2", "space_group": "R-3m", "property": "point defect", "of": {"defect": "Sr on Li's site", "site": ["Li", "6c", 0, 0, 0.4298]}, "method": {"name": "HSE06 supercell at one k-point, with the atoms held where r²SCAN left them after a search in PBEsol, and corrected for its size", "program": "VASP 6.6.1, with our DFT code for the band gap and the permittivities, and pydefect 0.10.1 for the correction"}, "notes": ["Charges from +1 to −1 were calculated, in a supercell of 49 atoms whose images lie 10.2 Å apart. There, at one mean-value k-point, away from Γ, VASP relaxed eleven defect structures with PBEsol, and then, with r²SCAN, the best at each charge that the defect held. A relaxation stops, often at its first step in the second functional, once it is predicted to gain under 4 meV more in the first or 8 meV in the second, and that gain is counted. One that runs out of steps may have up to 50 meV left. The size correction (after Kumagai and Oba) uses a static permittivity of 13.2 to 17.6 by axis. Of two sites it is on the one that is lowest at a charge of +1, by 0.21 eV in PBEsol. Its other charges were started only there, and on another site its levels may differ.", "Only the nearest neighbours are listed, so longer bonds may be left out.", "A shallow level's depth isn't the hybrid's own, since the model takes its mass and permittivity from the study in r²SCAN.", "The remaining notes are on the crystal's structure and ground state.", "The gap in r²SCAN is typically 20 to 30% too narrow, by our tests."], "caution": "Some of these results are doubtful; see the notes after them.", "structure": {"cell": {"a": 4.284, "c": 23.526}, "sites": [["Li", "6c", 0, 0, 0.1377], ["Li", "6c", 0, 0, 0.4298], ["Sr", "3a", 0, 0, 0], ["P", "6c", 0, 0, 0.2458]], "relaxed_in": "r²SCAN", "starting_structure": "a calculated one from the Materials Project"}, "values": {"host_band_gap_eV": 1.65, "stable_charges": [1, 0], "transition_levels": [{"charges": "+1/0", "above_valence_band_eV": 1.62, "below_conduction_band_eV": 0.03, "kind": "shallow donor"}]}, "ground_state": {"method": "r²SCAN", "program": "our DFT code", "energy_above_hull_meV_per_atom": 0, "magnetic_order": "none"}, "notes_on_the_results": {"notes": ["VASP then ran HSE06 on two of the defect's structures and on the perfect cell, with the atoms held. Those are the states that were stable in r²SCAN or might become so, and the hybrid hasn't tested any other charge. The valence-band top is the perfect cell's highest level, moved by r²SCAN's step from its k-point to the true top, and the gap of 1.7 eV is HSE06's by our DFT code.", "As the Fermi level rises through the gap, the defect's charge goes from +1 to 0. (+1/0) is shallow: no deeper state of its electron was found, and a hydrogen-like model with a calculated band mass of 0.45 free-electron masses binds it by roughly 0.029 eV. No negative state was found to be stable in the gap.", "Counting from the valence-band top, the study from r²SCAN's energies, in the same gap, has (+1/0) shallow, about 0.029 eV from the conduction-band bottom by a hydrogen-like model.", "At a charge of +1, it has 7 Li at 2.81 to 2.94 Å and 6 P at 2.94 to 3.38 Å, where Li had 3 P at 2.48 Å and 3 Li at 2.66 Å, and lies 1.1 Å off the site.", "In HSE06 some of the charge is in a band at a charge of 0, so that state is left out.", "At a charge of −1 the extra electrons spread widely from each of the search's usual starting structures that settled in PBEsol, whose conduction band lies too low. So four distorted starting structures were relaxed again at a k-point where that band lies 0.58 eV higher. None gave a settled structure with those electrons localised in the gap. A DX centre isn't ruled out.", "These further numbers aren't settled. A state at a charge of 0 isn't counted, since some of the charge is in a band. If it is counted, then by HSE06's own states, at +1 and 0, (+1/0) lies 0.02 eV inside the conduction band. The energy of so spread an electron depends on the cell. At its one k-point, the perfect crystal's lowest empty level lies 0.39 eV above the conduction-band bottom, and the electron gains up to 0.15 eV by exchange with itself."], "on_the_method": {"known_error": "This sort of defect wasn't checked systematically, but donors' levels deeper than 0.1 eV were 0.3 eV from measured ones on average, and anion vacancies' 0.5 eV."}}, "run_times": {"this_property": ["Our DFT code, r²SCAN single point (7 atoms, 81 k-points): 5 s on 4 vCPUs (AMD EPYC).", "Our DFT code, HSE06 single point with band energies (7 atoms, 196 k-points, bands at 1 k-point): 28 s on 16 vCPUs (Intel Xeon).", "Our DFT code, r²SCAN single point with band energies (7 atoms, 196 k-points, bands at 4 k-points): 3 s on 4 vCPUs (AMD EPYC).", "Our DFT code, r²SCAN DFPT Γ-point phonons, permittivity and Born charges with their ground state (7 atoms, 196 k-points, further k-points of its own for the field's response): 18 s on 16 vCPUs (AMD EPYC).", "pydefect, finite-size charge corrections, 11 runs: 2 to 3 s each on 4 vCPUs (Intel Xeon), summing to 23 s.", "Its runs, timed or not, include those on the perfect crystal, and the semilocal search for the defect's structures."]}}